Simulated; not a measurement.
{"formula": "CsLa2Cl8", "space_group": "Cmmm", "property": "magnetic ground state among collinear orders", "method": {"name": "r²SCAN+rVV10", "program": "dft", "known_error": "On oxides and halides that come out as metals without a U in our tests, it told rightly whether a magnet has a net moment or is an antiferromagnet in 25 of 44, and gave moments to 32 of 38 that have no magnetic order. Its competing phases and elements may have used any of our builds. Put on one zero, their energies agreed within 0.13 meV per atom in nine of ten, but about one magnetic run in fifty ended in another state."}, "caution": "Some of these results are doubtful; see the notes after them.", "structure": {"cell": {"a": 8.72, "b": 13.898, "c": 5.418}, "sites": [["Cs", "2a", 0, 0, 0], ["La", "4j", 0, 0.3041, 0.5], ["Cl", "4i", 0, 0.258, 0], ["Cl", "4l", 0, 0.5, 0.2452], ["Cl", "8q", 0.1913, 0.1334, 0.5]], "relaxed_in": "r²SCAN+rVV10", "starting_structure": "a calculated one from the Alexandria database"}, "values": {"magnetic_order": "none", "kind_of_order_is_decided_in_this_method": true, "net_moment_μB_per_formula_unit": 0.0}, "ground_state": {"method": "r²SCAN+rVV10", "program": "dft", "energy_above_hull_meV_per_atom": 38}, "notes_on_the_results": {"notes": ["No lower state came from starting with parallel spins. The first, coarse run had moments, which died in the relaxation.", "The ground state's Fermi level lies about 1.2 eV below a gap of about 2.9 eV, with 1 hole between them for every 11 atoms.", "In our runs, under 1% of the halogen-rich crystals that began from a measured structure were metals without moments. So the real crystal may distort, split its valences or take moments, and have a gap, though HSE06 seldom opened one in such a metal's own structure."]}}